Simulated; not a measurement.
{"formula": "SrRuO4", "space_group": "I4_1/amd", "property": "relaxed structure and formation energy", "method": {"name": "r²SCAN", "program": "dft", "known_error": "On oxides and halides in our tests, it missed measured formation enthalpies by 0.07 eV per atom and volumes by 1% on average. Its competing phases and elements may have used one too. Put on one zero, their energies agreed within 0.13 meV per atom in nine of ten, but about one magnetic run in fifty ended in another state."}, "notes": ["A learned potential took the relaxation's first steps, and DFT finished it. No distortion of lower symmetry was looked for, except any that an order of spins or orbitals brings, so the crystal may be unstable against one.", "The hull is built from a list of measured and predicted phases of these elements, in the same method. Most of those were relaxed by a learned potential and then loosely by DFT, which in a few left the potential's cell as it was.", "In our tests the cohesive energies of 22 transition metals missed by 0.4 eV per atom on average, and a compound carries its elements' errors in proportion.", "The formation energy is relative to fcc Sr (ferromagnetic in r²SCAN, unlike the real metal; the moments lower it by about 8 meV per atom), hcp Ru and O₂ molecules.", "The calculation leaves out spin–orbit coupling, which is strong on Ru, and can change or remove the moments, and with them the order and any gap.", "r²SCAN can choose the wrong magnetic order, or give one to a crystal that really has none."], "caution": "Some of these results are doubtful; see the notes after them.", "values": {"formation_energy_eV_per_atom": -1.782, "energy_above_hull_meV_per_atom": 28, "cohesive_energy_eV_per_atom": 5.02, "band_gap_eV": 1.22, "gap_is_direct": false, "least_direct_gap_eV": 1.31, "density_g_per_cm3": 4.21, "volume_Å3_per_atom": 16.6, "magnetic_order": "antiferromagnetic", "kind_of_order_is_decided_in_this_method": true, "net_moment_μB_per_formula_unit": 0.0, "dimensions_of_bonding": 3, "is_polar": false, "nearest_neighbours_Å": {"Ru–O": 1.77, "Sr–O": 2.53}, "neighbours": {"Sr": "8 O (4 at 2.53 and 4 at 2.65 Å) [distorted SrO₈ triangular dodecahedron]", "Ru": "4 O at 1.77 Å [RuO₄ tetrahedron, angles 102 to 113°]", "O": "1 Ru at 1.77 Å and 2 Sr at 2.53 and 2.65 Å"}, "shortest_distances_of_other_pairs_Å": {"Sr–Ru": 3.38}, "lowest_mixture_of_other_formulas": [{"formula": "Sr5Ru4O15", "space_group": "P-3c1", "share_of_atoms": 0.667, "formation_energy_eV_per_atom": -2.084, "structure_is_by_analogy": true}, {"formula": "SrRu2O6", "space_group": "P-31m", "share_of_atoms": 0.25, "formation_energy_eV_per_atom": -1.666, "structure_is_from": "the Materials Project"}, {"formula": "O2", "space_group": "C2/m", "share_of_atoms": 0.083, "formation_energy_eV_per_atom": -0.028, "structure_is_from": "the Materials Project"}], "energy_above_that_mixture_meV_per_atom": 27}, "structure": {"origin_choice": 2, "cell": {"a": 7.677, "c": 6.76}, "sites": [["Sr", "4a", 0, 0.75, 0.125], ["Ru", "4b", 0, 0.25, 0.375], ["O", "16h", 0, 0.0707, 0.2106]], "relaxed_in": "r²SCAN", "before_relaxation": {"source": "a calculated one from the Alexandria database", "space_group": "I4_1/amd", "origin_choice": 2, "cell": {"a": 7.789, "c": 6.829}, "sites": [["Sr", "4a", 0, 0.75, 0.125], ["Ru", "4b", 0, 0.25, 0.375], ["O", "16h", 0, 0.0708, 0.2095]]}}, "notes_on_the_results": {"notes": ["The crystal lies 28 meV per atom above another structure of this formula, one from our own calculations in space group I4_1/a. That structure has a formation energy of −1.810 eV per atom and 14.6 Å³ per atom, and is listed with 12 atoms in its primitive cell. On its own mesh of k-points, that structure's gap is 0.9 eV in r²SCAN (a full calculation may find another magnetic order, and a gap that differs by about 1 eV).", "The relaxed crystal is itself among the listed phases, one from Alexandria.", "The band gap is indirect, from the zone-boundary point k = (0.5, 0.5, 0.5) to Γ. The least direct gap lies at the zone-boundary point k = (1, 0, 0). Here k is in the reciprocal axes of the conventional cell.", "Without a U, the gap in r²SCAN of a compound with moments on an open d shell can be several times too narrow."]}, "run_times": {"relaxation_and_ground_state": ["The learned potential PET-MAD, first guess at the structure, which DFT may not use (12 atoms): 9 s on 4 vCPUs (Intel Xeon).", "r²SCAN single point, 9 runs (12 atoms): from 7 s (5×5×5 k-mesh, light settings) to 19 s (192 k-points, spin-polarised) on 4 vCPUs (AMD EPYC), summing to 93 s.", "r²SCAN single point, 4 runs (24 atoms, spin-polarised, light settings): from 8 s (48 k-points) to 11 s (64 k-points) on 16 vCPUs (AMD EPYC), summing to 37 s.", "r²SCAN relaxation (12 atoms, 5×5×5 k-mesh, spin-polarised, 5 steps): 9 s on 16 vCPUs (AMD EPYC).", "r²SCAN single point with band energies (12 atoms, 192 k-points, bands at 36 k-points, spin-polarised): 16 s on 16 vCPUs (AMD EPYC).", "r²SCAN single point with band energies (12 atoms, 192 k-points, bands at 21 k-points, spin-polarised): 32 s on 4 vCPUs (AMD EPYC).", "Together these used 25 vCPU-minutes."]}}